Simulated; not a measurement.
{"formula": "Mg7Al3", "space_group": "C2/m", "property": "Bader charges", "method": {"name": "r²SCAN, with Bader's analysis of the density", "program": "our DFT code", "known_error": "In our tests on over 100 crystals, our DFT code's and VASP's mean charges of an element differed by 0.01 e in the median, and by about 0.3 e at most, in perchlorates, where our DFT code's match a calculation with all the electrons."}, "notes": ["Sites are numbered by element in the order of the structure's list, and are given only where an element's atoms differ by 0.05 e or more.", "A Bader charge is not an oxidation state: in a salt it's usually smaller, and in an alloy it also counts how the atoms share the space.", "Our own script averages the atoms' charges, and gives any maximum of the density on a bond between two like atoms of a non-metal or metalloid to those atoms.", "Electrons between the atoms, as in an electride, count as an atom's unless the density has a maximum there."], "structure": {"cell": {"a": 15.606, "b": 4.308, "c": 6.16, "beta": 101.63}, "sites": [["Mg", "2a", 0, 0, 0], ["Mg", "4i", 0.2003, 0, 0.6039], ["Mg", "4i", 0.3977, 0, 0.1968], ["Mg", "4i", 0.4018, 0, 0.6996], ["Al", "2c", 0, 0, 0.5], ["Al", "4i", 0.2046, 0, 0.0967]], "relaxed_in": "r²SCAN", "starting_structure": "a calculated one from the Alexandria database"}, "values": {"mean_charges_e": {"Mg": 1.25, "Al": -2.92}, "charges_of_unlike_sites_e": {"Mg1": 1.21, "Mg2": 1.33, "Mg3": 1.31, "Mg4": 1.14, "Al1": -3.81, "Al2": -2.48}, "mean_basin_volumes_Å3": {"Mg": 9.2, "Al": 46.2}}, "ground_state": {"method": "r²SCAN", "program": "our DFT code", "energy_above_hull_meV_per_atom": 30, "magnetic_order": "none"}, "run_times": {"this_property": ["Our DFT code, r²SCAN single point with Bader charges (10 atoms, 450 k-points): 13 s on 16 vCPUs (AMD EPYC)."]}}